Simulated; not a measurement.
{"formula": "TlZn(SO4)Cl", "space_group": "P2_1/c", "property": "lattice thermal conductivity", "of": {"temperature_K": 600}, "method": {"name": "the phonons' Boltzmann equation with three-phonon, four-phonon and isotope scattering, and wave-like tunnelling between branches, on forces from r²SCAN", "program": "The DFT code, phono3py 4.13 and FourPhonon 1.3, with our own scripts for the force constants", "known_error": "In our tests near 300 K, some in PBEsol, crystals that were too anharmonic for this method or had imaginary modes came out at 0.3 to 4 times the measured value."}, "notes": ["Wavevectors q are in the reciprocal axes of the conventional cell.", "The vibrations are calculated without spin–orbit coupling, which can shift them with such heavy atoms.", "The remaining notes are on the crystal's structure and ground state.", "The gap in r²SCAN is typically 20 to 30% too narrow, by our tests.", "With spin–orbit coupling a gap in r²SCAN is usually too narrow, so it needn't be nearer the real one than the gap without."], "caution": "Some of these results are doubtful; see the notes after them.", "structure": {"cell": {"a": 7.223, "b": 9.594, "c": 8.113, "beta": 94.11}, "sites": [["Tl", "4e", 0.1299, 0.0888, 0.291], ["Zn", "4e", 0.4053, 0.6997, 0.4623], ["S", "4e", 0.3884, 0.0624, 0.7282], ["Cl", "4e", 0.1231, 0.682, 0.5441], ["O", "4e", 0.2054, 0.0692, 0.6416], ["O", "4e", 0.385, 0.1431, 0.886], ["O", "4e", 0.4465, 0.5838, 0.2665], ["O", "4e", 0.4648, 0.6189, 0.8729]], "relaxed_in": "r²SCAN", "starting_structure": "a measured one from the Crystallography Open Database"}, "values": {"conductivity_W_per_m_K": null}, "ground_state": {"method": "r²SCAN", "program": "dft", "energy_above_hull_meV_per_atom": 0, "magnetic_order": "none"}, "notes_on_the_results": {"notes": ["The conductivity isn't settled, since at 600 K the calculated widths of its phonons are on average 58.5% of their frequencies, counting none as over 100%, and we trust this perturbation theory only up to 8%. Without four-phonon scattering, whose calculated rates are unsure once they are so high, the mean width would be 14.0%. The fitted force constants give no imaginary phonon.", "The solution itself came to 1.05 W/(m K), as a mean over directions. That and the figures below may be far off, and count as no values. In our tests, crystals that were too anharmonic mostly came out at 0.4 to 0.9 times their measured conductivities, but CuI at 4 times. The force constants were fitted to the forces in 70 randomly displaced supercells, with Born charges found by perturbation theory with r²SCAN.", "By direction, the solution came to 1.26 W/(m K) along a, 0.93 along b and 0.95 along c, and its principal values are 0.91, 0.93 and 1.31. The lowest lies 18° from c.", "The heat capacity is 2.11 MJ/(m³ K). In displacements as large as classical thermal motion's, the cubic forces are 20% of the harmonic ones. The strongest bonds set that figure, which says little of a loosely held atom. Over all the modes, most of which carry little heat, the phonons' widths are on average 58.5% of their frequencies, and would be 14.0% without four-phonon scattering. Four-phonon collisions make 72% of the scattering of those that carry the heat.", "Half of the heat is carried by phonons below 113 cm⁻¹, and nine tenths below 1059, in a spectrum that reaches 1231 and whose widest gap runs from 674 to 990. Half is carried by free paths of over 0.09 nm, in modes that hold 3.6% of the heat capacity. Half is carried by phonons that are faster than 1.0 km/s, and half by those that live longer than 0.12 ps. These medians follow whichever modes still carry the heat, so more scattering can raise them.", "By frequency, in steps of 200 cm⁻¹ from zero, the shares of the heat are 70, 13, 5, 1, 0 and 9%, with 1% above 1200. By branch, counted from the lowest at each wavevector, the first 6 carry 13, 8, 10, 1, 1 and 1%, and the other 90 together 66%.", "These are the 8 modes with the largest shares of the heat on this mesh of 175 wavevectors, each with its number of equivalent wavevectors, its frequency, speed and lifetime, and their joint share: branch 3 at q = (1/7, 0, 0), ×2, 19 cm⁻¹, 2.8 km/s, 0.59 ps, 4.6%; branch 1 at q = (1/7, 0, −1/5), ×2, 12 cm⁻¹, 1.7 km/s, 1.1 ps, 3.3%; branch 3 at q = (0, 0, 1/5), ×2, 18 cm⁻¹, 2.2 km/s, 0.38 ps, 2.6%; branch 1 at q = (0, 0, 1/5), ×2, 10 cm⁻¹, 1.4 km/s, 0.86 ps, 2.4%; branch 1 at q = (0, 1/5, 0), ×2, 10 cm⁻¹, 1.4 km/s, 0.98 ps, 2.2%; branch 2 at q = (1/7, 0, 0), ×2, 11 cm⁻¹, 1.6 km/s, 0.69 ps, 1.8%; branch 1 at q = (1/7, 0, 0), ×2, 9 cm⁻¹, 1.6 km/s, 0.59 ps, 1.6%; branch 2 at q = (0, 1/5, 0), ×2, 12 cm⁻¹, 1.5 km/s, 0.59 ps, 1.4%. The modes nearest Γ also stand for the longer waves that the mesh misses, so their shares, and those of the lowest frequencies, depend on the mesh. The four-phonon rates are sampled at random, so the lifetime and share of a mode that is scattered mostly that way can be far off.", "It would be 8% higher without four-phonon scattering, the same with one isotope of each element, and the same by relaxation times, which treat every collision as resisting the flow. Tunnelling between modes gives 99% of it, or 1.0 W/(m K), which is left out of the shares of the heat above. In grains of 100 nm, whose walls scatter every phonon, it is 1.05 W/(m K), or 100% as much. That includes 1.0 W/(m K) of tunnelling, which was calculated again with the walls' scattering added to the modes' widths. Of the heat in those grains, tunnelling aside, half is carried below 114 cm⁻¹ and nine tenths below 1060, and the lowest three branches carry 31%. With tunnelling, the conductivity within such a grain is 1.26 W/(m K) along a, 0.93 along b and 0.95 along c. Tunnelling isn't calculated again for the mean values without four-phonon scattering and with one isotope of each element, but is held at 1.0 W/(m K).", "By the fitted force constants, the lowest optical mode at Γ is 27 cm⁻¹, moving the atoms mostly along b, with 95% of its kinetic energy on Tl; and the lowest mode of the waves that double the cell, at q = (1/2, 0, 0), is 12 cm⁻¹, with 75% of its kinetic energy on Tl and 15% on O. Under 40 cm⁻¹ the fit can be off by tens of cm⁻¹, and can hide a weak instability. A mode can be low because its atoms are heavy, so these shares needn't show which atom is held most loosely.", "At 600 K its phonons are strongly damped. Heat then also shifts their frequencies, which is left out, and can change the value by a third or more. The widths and the four-phonon share may be too high, and the conductivity too low, since the crystal has stiff bonds, with phonons up to 1231 cm⁻¹, and where such bonds swing, as in a molecular ion, this method can overstate four-phonon scattering.", "A separate calculation of its harmonic spectrum, by frozen waves, found no imaginary mode at its own wavevectors."]}, "run_times": {"this_property": ["Drawing of randomly displaced supercells: 6 s on 4 vCPUs (AMD EPYC).", "r²SCAN single point, 74 runs: from 10 s (96 atoms, 2 k-points) to 38 s (160 atoms, 4 k-points) on 16 vCPUs, summing to 23 min.", "r²SCAN DFPT permittivity and Born charges with their ground state (32 atoms, 16 k-points, further k-points of its own for the field's response): 33 s on 16 vCPUs (AMD EPYC).", "phono3py and FourPhonon, phonon Boltzmann transport with three-phonon scattering and randomly sampled four-phonon processes, after a fit of force constants to given forces (32 atoms, 175 three-phonon q-points): 10 min on 16 vCPUs (AMD EPYC).", "Together these used 9.0 vCPU-hours."]}}